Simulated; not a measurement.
{"material": "amorphous SiO₂/largely crystalline HfO₂ with an oxide layer of 50% B and 50% Zr", "family": "dipole layers between amorphous silica and largely crystalline hafnia", "design": {"dopant": "B", "codopant": "Zr", "share": 50}, "added_cations_1e14_per_cm2": {"B": 3.63, "Zr": 3.63}, "method": "Learned potentials made this structure. NEP89 quenched the two films, and PET-MAD relaxed them, and then, with every mass set to 25 u, melted the middle of the stack at 5000 K, held it at 3200 K for 4.5 ps, cooled it to 1400 K in 9 ps and then to 100 K, and relaxed it. r²SCAN at 500 eV (PAW, Γ point, dipole correction) then relaxed it for up to 12 steps, towards 0.12 eV/Å. Atoms tagged 0 stayed where the potentials put them, and those tagged 2 moved as one body. The undoped stacks' and crystalline oxides' values were calculated beforehand in the DFT code, with the same PAW files. A threshold shift is the vacuum step of a blank, which is the same stack with a layer of HfO₂, less this stack's.", "check_against_measurements": "This method missed its check: for six elements, differences between mean shifts were 0.32 V off, where 0.25 was allowed and predicting no change gives 0.44. That supports a large change's direction, and not its size. The other quantities are unchecked. No measured shift was compared for B. No measured shift was compared for Zr.", "limits": "There is no silicon channel, gate metal or fixed charge, and the layer was put at the interface by hand. The potentials have no explicit long-range electrostatics. PET-MAD's energies favour large dipoles more than r²SCAN's do, so it probably exaggerates differences between layers. The slab's free faces can set its gap. The melt's height is fixed by an assumed volume for each oxide, which the added thickness mostly repeats.", "note": "This is one small glass. Its step scatters from glass to glass by 0.6 to 1.2 V, depending on the layer, so only the mean of many is a prediction. A state's shares are as the DFT code divides it among the atoms, and another division would give other shares.", "zero_of_the_shifts": "The blank only adds HfO₂ to HfO₂, which should shift nothing, yet its vacuum step lies 0.26 ± 0.05 V from that of the stack with no layer, for an unknown cause. So the zero of these shifts is unsure by about that much, and those from the blank were mostly more negative than the measured ones. This layer's mean shift is negative from the blank and positive from the stack with no layer, so the calculation doesn't show which way it moves a threshold.", "threshold_shift_of_all_cells_V": {"mean": -0.126, "standard_error": 0.064, "cells": 127, "mean_from_the_stack_with_no_layer": 0.138}, "r2SCAN": {"vacuum_step_hafnia_less_silica_eV": -1.2, "slab_gap_eV": 3.849, "highest_filled_state_shares": {"O": 0.95, "Si": 0.01, "Hf": 0.04, "Zr": 0.0, "B": 0.0}, "lowest_empty_state_shares": {"O": 0.36, "Si": 0.01, "Hf": 0.42, "Zr": 0.21, "B": 0.0}, "threshold_shift_V": 0.746, "largest_force_left_eV_per_angstrom": 0.096, "dopants": {"B": {"effective_coordination_number": 2.97, "oxygen_bond_angstrom": 1.373, "share_of_its_oxygens_on_Si": 0.5, "share_of_its_oxygens_on_Hf": 0.58}, "Zr": {"effective_coordination_number": 5.73, "oxygen_bond_angstrom": 2.109, "share_of_its_oxygens_on_Si": 0.18, "share_of_its_oxygens_on_Hf": 0.91}}, "Si_O_Si_bridges": 40, "oxygens_on_one_Si": 16, "O_O_bonds": 0}, "structure_from_the_learned_potentials": {"cell_angstrom": [10.5, 10.5, 29.0], "elements": "O O Si Si Si O O O Si O O Si O O Si O Si O Si Si O O O O O Si O Si O O O O Si O Si Si O O Si O O O O Si O O O O O O Si O O Si O O O O O O Si O Si O Si Si O O O Si Si O O O O O O O Hf O O Hf O Hf O Hf Hf O Hf O Hf Hf O O Hf O O O Hf O O O O O O Hf O O Hf O O Hf O O Hf O Hf O Hf O Hf Hf Hf O Hf O Hf O O O Hf O O O O O O O O O Hf O O Hf O Zr O O Zr O O O O B O Zr B O O O Zr B O O O B", "tags": "1110001110011001101110100001111000000010001001111010111100111110101110002211112111212211122112112221222112211121111121111221221112121211221111121111111111111111111111", "positions_angstrom": [[6.665, 8.887, 10.188], [1.003, 9.891, 11.098], [0.831, 6.734, 10.733], [5.177, 0.056, 6.839], [10.236, 8.836, 7.225], [8.065, 0.122, 8.538], [4.846, 2.271, 12.364], [3.271, 9.69, 9.885], [8.53, 0.862, 14.136], [1.141, 4.42, 7.619], [4.697, 5.555, 5.659], [3.36, 2.423, 13.019], [8.779, 1.862, 12.904], [2.021, 5.082, 5.254], [1.091, 3.98, 6.052], [10.089, 7.743, 10.985], [5.654, 0.404, 15.365], [6.965, 6.523, 6.802], [10.124, 9.29, 10.425], [4.927, 4.974, 9.482], [0.992, 6.402, 9.167], [5.476, 10.496, 8.402], [7.984, 6.827, 9.19], [4.266, 1.364, 6.44], [8.49, 2.088, 6.809], [3.159, 6.142, 5.784], [2.283, 10.496, 5.469], [7.419, 10.338, 10.01], [3.285, 3.051, 14.511], [4.069, 1.733, 9.89], [5.388, 5.78, 13.805], [9.384, 10.019, 6.429], [2.674, 8.983, 5.982], [4.204, 9.258, 6.56], [2.622, 1.268, 6.452], [8.585, 3.684, 6.466], [8.774, 4.814, 7.646], [2.877, 6.382, 7.372], [3.666, 0.47, 9.0], [6.706, 0.15, 6.233], [2.934, 7.616, 5.1], [1.292, 8.655, 6.814], [0.592, 9.836, 16.246], [8.154, 0.487, 6.96], [1.854, 2.555, 5.874], [7.302, 6.831, 11.795], [3.277, 4.902, 9.41], [6.92, 0.794, 14.433], [5.565, 3.771, 10.4], [9.471, 7.399, 7.032], [5.35, 2.212, 10.805], [7.084, 4.106, 5.875], [5.466, 6.427, 9.983], [1.255, 4.346, 12.566], [8.818, 10.133, 10.87], [0.035, 3.426, 13.114], [10.009, 3.853, 5.619], [5.543, 4.683, 8.022], [3.366, 9.256, 12.544], [0.64, 5.296, 11.414], [6.86, 7.258, 10.3], [2.192, 7.535, 11.137], [2.447, 9.129, 11.189], [2.164, 1.002, 8.012], [4.967, 6.009, 15.32], [2.068, 5.464, 8.435], [2.385, 3.276, 12.049], [6.57, 1.132, 10.625], [9.327, 1.559, 15.399], [8.352, 6.4, 7.665], [6.032, 5.204, 6.549], [10.206, 9.215, 8.806], [9.364, 3.324, 22.255], [1.858, 10.185, 21.636], [2.043, 1.717, 20.101], [0.582, 7.267, 15.123], [8.41, 6.85, 14.803], [1.355, 3.732, 15.766], [3.3, 8.585, 22.085], [10.069, 5.198, 20.169], [9.668, 6.436, 17.582], [1.77, 5.848, 15.493], [9.942, 8.668, 23.9], [5.906, 3.629, 20.998], [1.888, 1.59, 23.561], [3.069, 1.548, 21.898], [7.589, 10.116, 18.111], [5.026, 5.666, 20.96], [7.371, 5.756, 13.438], [4.118, 3.367, 22.051], [8.675, 1.406, 22.05], [10.472, 10.257, 19.808], [7.91, 4.186, 17.707], [6.799, 4.741, 22.796], [5.933, 0.132, 21.035], [4.581, 1.394, 20.073], [9.755, 7.018, 22.014], [7.201, 7.731, 23.826], [5.926, 6.605, 22.874], [5.952, 7.024, 16.169], [9.869, 10.16, 21.76], [1.493, 3.54, 21.762], [1.969, 8.636, 23.715], [6.589, 2.039, 21.958], [9.515, 0.536, 18.16], [0.615, 6.911, 23.475], [1.712, 6.8, 21.776], [2.63, 3.204, 18.256], [9.26, 6.974, 19.407], [2.555, 5.164, 19.957], [1.881, 5.016, 23.784], [4.403, 8.45, 16.785], [8.464, 8.736, 16.932], [9.11, 9.863, 13.999], [9.584, 8.503, 15.334], [8.738, 9.034, 19.758], [8.708, 5.228, 22.016], [7.306, 1.649, 17.541], [1.048, 3.544, 19.728], [3.589, 6.941, 15.433], [2.118, 7.151, 19.113], [3.012, 5.161, 22.076], [0.5, 3.373, 23.455], [4.597, 4.718, 16.324], [8.371, 8.528, 22.421], [9.884, 1.408, 23.743], [3.794, 4.787, 18.234], [7.769, 3.946, 20.373], [4.016, 10.142, 17.691], [7.368, 10.321, 22.419], [3.29, 1.254, 18.487], [9.905, 5.199, 23.796], [9.962, 1.844, 20.38], [5.385, 8.376, 21.638], [7.58, 0.95, 19.945], [6.075, 9.349, 19.317], [3.93, 6.752, 23.136], [4.296, 0.009, 22.323], [2.258, 1.619, 16.189], [7.456, 6.917, 21.266], [8.504, 2.608, 18.953], [3.428, 8.203, 20.132], [5.134, 1.76, 16.065], [0.676, 10.258, 23.349], [4.445, 10.078, 14.531], [5.693, 7.39, 19.831], [8.304, 4.176, 12.797], [1.518, 0.036, 18.263], [7.871, 6.081, 16.76], [7.283, 6.764, 18.678], [0.503, 8.196, 19.466], [10.381, 2.999, 18.128], [5.411, 3.701, 18.761], [2.326, 2.821, 15.479], [7.081, 4.627, 15.406], [0.256, 1.553, 16.701], [9.2, 3.173, 12.93], [2.238, 8.41, 17.338], [6.1, 9.745, 16.434], [4.367, 6.918, 18.256], [6.315, 3.288, 16.75], [1.473, 9.54, 17.235], [2.851, 0.893, 13.227], [1.948, 5.318, 13.622], [2.086, 5.791, 17.555], [3.563, 10.258, 13.438]]}, "structure_after_r2SCAN": {"cell_angstrom": [10.5, 10.5, 29.0], "elements": "O O Si Si Si O O O Si O O Si O O Si O Si O Si Si O O O O O Si O Si O O O O Si O Si Si O O Si O O O O Si O O O O O O Si O O Si O O O O O O Si O Si O Si Si O O O Si Si O O O O O O O Hf O O Hf O Hf O Hf Hf O Hf O Hf Hf O O Hf O O O Hf O O O O O O Hf O O Hf O O Hf O O Hf O Hf O Hf O Hf Hf Hf O Hf O Hf O O O Hf O O O O O O O O O Hf O O Hf O Zr O O Zr O O O O B O Zr B O O O Zr B O O O B", "tags": "1110001110011001101110100001111000000010001001111010111100111110101110002211112111212211122112112221222112211121111121111221221112121211221111121111111111111111111111", "positions_angstrom": [[6.622, 8.906, 10.137], [0.967, 9.893, 11.103], [0.809, 6.742, 10.689], [5.177, 0.056, 6.839], [10.236, 8.836, 7.225], [8.065, 0.122, 8.538], [4.819, 2.295, 12.374], [3.242, 9.679, 9.874], [8.418, 0.996, 14.004], [1.141, 4.42, 7.619], [4.697, 5.555, 5.659], [3.321, 2.483, 12.99], [8.575, 2.016, 12.772], [2.021, 5.082, 5.254], [1.091, 3.98, 6.052], [10.064, 7.738, 10.961], [5.584, 0.537, 15.281], [6.965, 6.523, 6.802], [10.095, 9.29, 10.419], [4.914, 4.975, 9.475], [1.006, 6.454, 9.12], [5.476, 10.496, 8.402], [7.971, 6.834, 9.181], [4.266, 1.364, 6.44], [8.49, 2.088, 6.809], [3.159, 6.142, 5.784], [2.283, 10.496, 5.469], [7.393, 10.347, 9.996], [3.171, 3.172, 14.451], [4.04, 1.717, 9.913], [5.27, 5.916, 13.688], [9.384, 10.019, 6.429], [2.674, 8.983, 5.982], [4.204, 9.258, 6.56], [2.622, 1.268, 6.452], [8.585, 3.684, 6.466], [8.774, 4.814, 7.646], [2.877, 6.382, 7.372], [3.652, 0.464, 8.999], [6.706, 0.15, 6.233], [2.934, 7.616, 5.1], [1.292, 8.655, 6.814], [0.457, 10.069, 16.115], [8.154, 0.487, 6.96], [1.854, 2.555, 5.874], [7.256, 6.912, 11.758], [3.266, 4.895, 9.409], [6.814, 0.806, 14.277], [5.544, 3.769, 10.395], [9.471, 7.399, 7.032], [5.323, 2.214, 10.81], [7.084, 4.106, 5.875], [5.441, 6.437, 9.953], [1.196, 4.342, 12.466], [8.784, 10.122, 10.864], [0.0, 3.357, 12.946], [10.009, 3.853, 5.619], [5.543, 4.683, 8.022], [3.303, 9.306, 12.544], [0.61, 5.271, 11.29], [6.824, 7.285, 10.256], [2.16, 7.535, 11.148], [2.409, 9.13, 11.175], [2.164, 1.002, 8.012], [4.792, 6.197, 15.174], [2.068, 5.464, 8.435], [2.382, 3.321, 11.981], [6.543, 1.136, 10.621], [9.175, 1.738, 15.267], [8.352, 6.4, 7.665], [6.032, 5.204, 6.549], [10.206, 9.215, 8.806], [9.19, 3.588, 22.123], [1.685, 10.448, 21.505], [1.842, 1.948, 19.968], [0.458, 7.433, 14.999], [8.262, 7.059, 14.74], [1.186, 3.8, 15.675], [3.127, 8.849, 21.953], [9.894, 5.467, 20.037], [9.508, 6.657, 17.449], [1.605, 5.992, 15.383], [9.769, 8.932, 23.768], [5.749, 3.899, 20.902], [1.715, 1.854, 23.43], [2.896, 1.812, 21.767], [7.471, 10.351, 18.021], [4.858, 5.935, 20.833], [7.286, 5.877, 13.414], [3.944, 3.63, 21.919], [8.502, 1.669, 21.919], [10.347, 10.521, 19.696], [7.732, 4.429, 17.611], [6.626, 5.004, 22.664], [5.762, 0.398, 20.914], [4.386, 1.622, 19.954], [9.581, 7.282, 21.882], [7.028, 7.995, 23.694], [5.752, 6.868, 22.743], [5.766, 7.237, 16.01], [9.696, 10.423, 21.628], [1.32, 3.804, 21.63], [1.796, 8.9, 23.583], [6.41, 2.3, 21.844], [9.389, 0.797, 18.052], [0.442, 7.175, 23.343], [1.539, 7.064, 21.644], [2.514, 3.441, 18.156], [9.112, 7.252, 19.268], [2.396, 5.429, 19.826], [1.708, 5.279, 23.652], [4.231, 8.682, 16.6], [8.386, 8.985, 16.847], [9.06, 10.025, 13.867], [9.48, 8.696, 15.242], [8.6, 9.293, 19.657], [8.535, 5.492, 21.884], [7.169, 1.882, 17.436], [0.898, 3.794, 19.588], [3.4, 7.093, 15.277], [1.974, 7.392, 18.955], [2.839, 5.425, 21.944], [0.327, 3.637, 23.324], [4.459, 4.921, 16.218], [8.198, 8.792, 22.29], [9.711, 1.672, 23.611], [3.669, 5.027, 18.137], [7.603, 4.196, 20.257], [3.884, 10.359, 17.571], [7.195, 10.585, 22.287], [3.105, 1.459, 18.356], [9.732, 5.462, 23.664], [9.803, 2.113, 20.262], [5.212, 8.64, 21.506], [7.439, 1.216, 19.844], [5.95, 9.611, 19.227], [3.757, 7.015, 23.005], [4.123, 0.273, 22.191], [2.177, 1.766, 16.17], [7.276, 7.183, 21.141], [8.351, 2.864, 18.841], [3.255, 8.452, 20.006], [5.078, 1.948, 15.853], [0.503, 10.522, 23.217], [4.336, 10.121, 14.559], [5.522, 7.664, 19.708], [8.358, 4.373, 12.795], [1.374, 0.229, 18.15], [7.701, 6.314, 16.667], [7.124, 7.058, 18.548], [0.36, 8.447, 19.294], [10.231, 3.25, 18.0], [5.265, 3.922, 18.653], [2.218, 2.94, 15.418], [6.967, 4.813, 15.307], [0.107, 1.797, 16.578], [9.138, 3.274, 12.83], [2.1, 8.632, 17.169], [6.01, 9.94, 16.405], [4.193, 7.167, 18.124], [6.162, 3.496, 16.642], [1.333, 9.765, 17.102], [2.806, 0.959, 13.23], [1.782, 5.353, 13.548], [1.933, 5.981, 17.421], [3.481, 10.305, 13.433]]}, "run_times": ["melt and quench of 2 cells with the learned potential PET-MAD, 64 runs (166 atoms): 2,030 to 6,661 s each on 4 vCPUs (AMD EPYC, Intel Xeon).", "r²SCAN relaxation, 127 runs (166 atoms): 93 to 760 s each on 16 vCPUs (AMD EPYC, Intel Xeon).", "HSE06 single point, 4 runs (166 atoms): 392 to 608 s each on 16 vCPUs (AMD EPYC)."]}